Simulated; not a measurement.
{"material": "amorphous Al₂SiO₅", "defect": "interstitial H", "method": "These results are calculated by density functional theory, in the hybrid HSE06 unless a key names another functional. The film is modelled by 6 periodic cells, with no surface, which were chosen from 8 for a low energy, a wide gap and few dangling bonds. First the learned potential PET-MAD-S 1.6 quenched them from the melt at about 70 K/ps, with springs to keep hot anions from pairing. r²SCAN then aged each by keeping whichever of over 100 local disturbances lowered it, and r²SCAN+rVV10 relaxed it to zero stress. Plain r²SCAN then relaxed its atoms once more. Each site is a random hollow of a cell. The film only relaxes about the defect, and isn't melted or annealed with it, so an impurity that was there during growth may be bonded otherwise. The search can move the defect by a bond or more, and to another place at each charge. Our plane-wave PAW DFT code relaxed each charge at fixed volume and spin, first in r²SCAN (500 eV) from distorted starts and from the neighbouring charges' structures, and then in HSE06 (450 eV) from the best of those, at the k-point (¼, ¼, ¼), with Γ too for the band edges. Spin–orbit coupling and zero-point motion are left out. Charged cells have Kumagai and Oba's correction, and vertical levels that of Gake et al., both in our own code, with the film's dielectric constants from perturbation theory in r²SCAN, at Γ in one to three of its cells.", "known_error": "In our tests, mostly on vacancies, H and main-group guests in oxides and nitrides, a site's thermodynamic level in HSE06 moved by 0.05 eV in VASP at the same structures (root mean square), by 0.2 in a cell four times as large, and by 0.2 with 60% more starts, which moved a mean of six sites by 0.1. Most hardly moved, and a few by 1 eV or more. Those starts moved HSE06's vertical levels by 0.4 eV, and formation energies in both HSE06 and r²SCAN by 0.2, apart from two sites in Si₃N₄. Where we compared them, HSE06's gaps of such cells lay from about 1.5 eV under measured ones (SiO₂ and AlN) to about 1 over (Nb₂O₅), so whether a level near an edge is in a real film's gap isn't settled.", "check_against_measurements": "In HSE06, eleven vertical levels in amorphous oxides were 0.9 eV from measured absorption, photoemission and detrapping energies (root mean square), which misses our bar of 0.6, though an absorption also has the attraction that these leave out. The error in a change was 1.2 eV, against 2.1 for predicting none. HSE06's thermodynamic levels in two silicate glasses failed against redox potentials in melts: under 80% of pairs were in order, and changes were worse than predicting none. A melt compensates each charge and these cells don't, and the errors follow the defect's charge, by about 1 eV for each unit.", "warnings": ["Some of these results are doubtful; see the notes after them."], "definitions": "A level is the Fermi level at which two relaxed charges are equal in energy, whatever barrier lies between them. A vertical level keeps the atoms of its first charge, and has no attraction between electron and hole. Each method's edges are its own highest filled and lowest empty levels of the same cell with nothing added. They can be tail states, and they and the film's own traps can lie on the miscoordinated atoms that a fast quench leaves. U is the level at which a charge gains an electron less that at which it loses one. It is given only at sites where every carrier is on or beside the defect, so its mean needn't be the difference of the mean levels. A carrier counts as spread if under about half of it lies in a sphere of 15 atoms' volume. So small a cell can't hold a shallow, hydrogen-like state. A state with no unpaired electron is spin-restricted. Each method has its own state of each charge, which is the lowest that it found, except that one with a spread carrier has to be 0.7 eV lower to count, and one with a carrier trapped elsewhere 0.5 eV. Charges that weren't tried can be lower, as the film itself can trap further carriers. A bond is any contact within 0.45 Å of the covalent radii's sum that no third atom bridges at over 80°. Formation energies have the Fermi level at the method's own valence edge, and exchange atoms with H₂ molecules. They leave out what the glass itself gained, where undoing the defect shows a gain. An atom's spin or share is that in its Voronoi cell.", "charges_tried": ["+1", "0", "−1"], "site": "5 of 6", "place_angstrom": [7.17, 3.3, 9.51], "the_host_cells_atoms_by_number_of_bonds_in_r2scan": {"Al": {"4": 16, "5": 10, "6": 2}, "O": {"2": 27, "3": 42, "4": 1}, "Si": {"4": 12, "5": 2}}, "structure_before_relaxing_made_from_the_r2scan_host": {"lattice_angstrom": [[11.009, -0.311, -0.228], [-0.307, 11.011, 0.206], [-0.23, 0.211, 10.823]], "positions_angstrom": {"Al1": [6.0, 6.7, 10.81], "Al2": [8.06, 6.81, 1.91], "Al3": [0.37, 4.8, 1.29], "Al4": [4.64, 6.06, 7.25], "Al5": [0.9, 2.07, 6.9], "Al6": [4.63, 9.27, 8.98], "Al7": [7.12, 8.75, 8.77], "Al8": [1.11, 8.43, 4.56], "Al9": [6.62, 0.71, 7.56], "Al10": [6.3, 3.85, 6.67], "Al11": [0.59, 6.85, 8.9], "Al12": [0.05, 7.91, 0.75], "Al13": [3.4, 9.08, 6.55], "Al14": [-0.31, 6.62, 5.74], "Al15": [2.68, 6.53, 0.57], "Al16": [4.84, 7.39, 2.57], "Al17": [1.22, 1.0, 9.64], "Al18": [4.71, 1.25, 10.15], "Al19": [0.21, 3.63, 4.38], "Al20": [6.1, 2.86, 4.04], "Al21": [9.0, 5.83, 9.9], "Al22": [4.12, 9.52, 1.2], "Al23": [1.09, 2.27, 1.63], "Al24": [0.47, 10.27, 6.88], "Al25": [3.29, 3.5, 5.77], "Al26": [4.14, 1.19, 2.29], "Al27": [9.71, 8.65, 3.17], "Al28": [2.98, 5.96, 4.7], "O29": [5.08, 4.39, 8.02], "O30": [6.64, 10.28, 4.28], "O31": [3.37, 5.22, 1.55], "O32": [9.57, 10.31, 3.63], "O33": [1.33, 3.64, 0.29], "O34": [3.64, 7.84, 1.3], "O35": [0.73, 3.86, 2.71], "O36": [11.27, 4.82, 8.83], "O37": [3.42, 10.2, 7.92], "O38": [9.53, 7.81, 12.54], "O39": [-0.74, 7.38, 10.05], "O40": [7.59, 7.9, 7.38], "O41": [7.44, 3.87, 5.0], "O42": [5.1, 1.23, 8.37], "O43": [0.92, 9.38, 3.14], "O44": [0.21, 7.14, 7.27], "O45": [4.15, 7.03, 4.07], "O46": [3.03, 1.08, 9.53], "O47": [4.92, 1.11, 3.83], "O48": [6.05, 10.01, 8.21], "O49": [10.23, 1.93, 3.92], "O50": [1.41, 6.71, 4.77], "O51": [5.23, 3.67, 2.74], "O52": [3.39, 5.31, 6.29], "O53": [10.36, 1.86, 0.96], "O54": [8.44, 0.55, 7.99], "O55": [6.32, 5.76, 6.58], "O56": [4.77, 2.99, 10.34], "O57": [8.71, 6.09, 5.76], "O58": [4.83, 5.66, 10.19], "O59": [2.82, 4.45, 9.2], "O60": [7.4, 10.8, 1.78], "O61": [1.57, 0.4, 7.8], "O62": [1.4, 3.33, 5.67], "O63": [1.69, 9.21, 6.05], "O64": [8.33, 5.56, 3.1], "O65": [8.27, 5.51, 8.35], "O66": [9.5, 4.51, 11.1], "O67": [4.2, 7.79, 7.51], "O68": [3.07, 4.32, 4.02], "O69": [7.25, 2.01, 3.01], "O70": [2.05, 7.24, 9.79], "O71": [1.07, 2.61, 8.75], "O72": [1.05, 0.82, 2.86], "O73": [1.0, 6.44, 1.28], "O74": [7.39, 2.65, 7.45], "O75": [6.27, 0.85, 5.9], "O76": [1.58, 0.84, 0.61], "O77": [9.24, 2.78, 9.27], "O78": [4.27, 9.83, 5.28], "O79": [5.08, 3.29, 5.51], "O80": [5.79, 8.08, 9.75], "O81": [0.28, 11.6, 5.72], "O82": [7.87, 8.38, 2.93], "O83": [10.21, 4.68, 4.69], "O84": [-0.73, 11.54, 9.81], "O85": [3.08, 2.0, 6.83], "O86": [10.14, 2.19, 6.81], "O87": [8.45, 9.37, 9.63], "O88": [7.81, 2.2, 0.4], "O89": [6.2, 6.7, 1.74], "O90": [7.98, 6.28, 0.12], "O91": [10.38, 7.8, 4.56], "O92": [9.98, 9.68, 7.44], "O93": [5.42, 9.14, 2.36], "O94": [0.95, 9.41, 0.73], "O95": [3.01, 2.53, 2.1], "O96": [3.02, 10.62, 2.09], "O97": [5.51, 1.0, 1.14], "O98": [4.38, 10.29, 10.47], "Si99": [3.69, 4.0, 2.53], "Si100": [7.77, 6.37, 7.09], "Si101": [7.14, 1.33, 1.6], "Si102": [8.93, 2.17, 7.82], "Si103": [6.91, 9.68, 2.84], "Si104": [8.55, 4.94, 4.53], "Si105": [4.4, 4.27, 9.52], "Si106": [9.3, 10.37, 8.72], "Si107": [1.29, 10.52, 1.91], "Si108": [3.41, 0.83, 7.93], "Si109": [1.3, 4.02, 9.49], "Si110": [9.34, 2.64, 0.05], "Si111": [5.34, 10.96, 4.97], "Si112": [10.85, 0.48, 3.82], "H113": [7.17, 3.3, 9.51]}}, "gap_in_hse06_ev": 5.68, "gap_in_r2scan_ev": 4.56, "levels": [{"charges": "+1/0", "above_valence_edge_in_hse06_ev": 5.45, "below_conduction_edge_in_hse06_ev": 0.23, "above_valence_edge_in_r2scan_ev": 4.43}, {"charges": "0/−1", "above_valence_edge_in_hse06_ev": 2.56, "below_conduction_edge_in_hse06_ev": 3.12, "above_valence_edge_in_r2scan_ev": 1.77}, {"charges": "+1/−1", "above_valence_edge_in_hse06_ev": 4.01, "below_conduction_edge_in_hse06_ev": 1.68, "above_valence_edge_in_r2scan_ev": 3.1}], "vertical_levels": [{"from_charge": "0", "to_charge": "+1", "above_valence_edge_in_hse06_ev": -0.8, "below_conduction_edge_in_hse06_ev": 6.49, "notes_on_hse06": ["Here it lies within the valence band."]}, {"from_charge": "0", "to_charge": "−1", "above_valence_edge_in_hse06_ev": 5.39, "below_conduction_edge_in_hse06_ev": 0.29}, {"from_charge": "−1", "to_charge": "0", "above_valence_edge_in_hse06_ev": 0.35, "below_conduction_edge_in_hse06_ev": 5.33}], "u_by_charge_in_hse06_ev": {"0": -2.89}, "gained_by_the_glass_itself_in_hse06_ev": 0.02, "gained_by_the_glass_itself_in_r2scan_ev": 0.04, "states_in_hse06": [{"charge": "+1", "unpaired_electrons": 0, "carriers": "on or beside the defect", "lowest_of_the_charges_tried_at_fermi_levels": "below 4.01 eV", "formation_energy_in_hse06_ev": -3.07, "formation_energy_in_r2scan_ev": -2.18, "correction_included_in_hse06_ev": 0.3, "bonds_of_the_added_H": "O at 0.97 Å", "unpaired_electrons_tried_in_either_method": [0], "starts": {"HSE06": 1, "r²SCAN": 35}, "largest_force_ev_per_angstrom": 0.024, "relaxed_positions_of_atoms_that_moved_over_0.15_angstrom": {"Al1": [6.01, 6.72, 10.63], "Al4": [4.63, 6.08, 7.5], "Al20": [6.15, 2.66, 4.18], "O29": [4.88, 4.05, 7.86], "O51": [5.28, 3.81, 2.79], "O55": [6.29, 5.68, 6.78], "O58": [5.02, 5.75, 9.56], "O64": [8.19, 5.51, 3.08], "O75": [6.33, 0.92, 5.78], "O89": [6.12, 6.55, 1.59], "H113": [5.66, 4.59, 13.13]}}, {"charge": "0", "unpaired_electrons": 1, "carriers": "on or beside the defect", "formation_energy_in_hse06_ev": 2.38, "formation_energy_in_r2scan_ev": 2.25, "bonds_of_the_added_H": "none", "atoms_with_most_spin": [{"atom": "H113", "spin": 0.81}], "other_minima": [{"uncorrected_energy_over_this_in_hse06_ev": -0.46, "unpaired_electrons": 1, "carriers": "some trapped elsewhere in the film"}], "unpaired_electrons_tried_in_either_method": [1], "starts": {"HSE06": 2, "r²SCAN": 30}, "largest_force_ev_per_angstrom": 0.006, "relaxed_positions_of_atoms_that_moved_over_0.15_angstrom": {"Al1": [5.99, 6.61, 10.66], "Al4": [4.64, 6.07, 7.5], "O29": [4.9, 3.97, 7.82], "O55": [6.3, 5.65, 6.78], "O58": [5.01, 5.71, 9.48], "O89": [6.14, 6.65, 1.59], "Si105": [4.41, 4.16, 9.33], "H113": [6.11, 4.57, 11.53]}}, {"charge": "−1", "unpaired_electrons": 0, "lowest_of_the_charges_tried_at_fermi_levels": "above 4.01 eV", "formation_energy_in_hse06_ev": 4.94, "formation_energy_in_r2scan_ev": 4.01, "correction_included_in_hse06_ev": 0.21, "bonds_of_the_added_H": "Al at 1.65 Å", "other_minima": [{"uncorrected_energy_over_this_in_hse06_ev": 0.25, "unpaired_electrons": 0}], "unpaired_electrons_tried_in_either_method": [0], "starts": {"HSE06": 2, "r²SCAN": 25}, "largest_force_ev_per_angstrom": 0.015, "relaxed_positions_of_atoms_that_moved_over_0.15_angstrom": {"Al1": [5.94, 6.43, 10.72], "Al15": [2.87, 6.47, 0.31], "Al16": [4.66, 7.04, 2.42], "O29": [5.12, 4.6, 8.12], "O31": [3.52, 5.41, 1.87], "O58": [4.19, 5.91, 10.38], "O59": [2.85, 4.36, 9.06], "O70": [2.0, 7.38, 9.65], "O73": [1.14, 6.38, 1.12], "O80": [5.74, 7.91, 9.66], "O89": [6.17, 6.57, 1.66], "O90": [8.0, 6.43, 0.08], "Si105": [4.41, 4.43, 9.62], "H113": [6.2, 4.9, 10.16]}}], "notes_on_the_results": {"warnings": ["HSE06 often shares a hole between two O in silica, as at five of our six sites of Al there, where spin resonance finds it on one."]}}